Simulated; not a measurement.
{"formula": "Sr2IrPt3Sb4", "space_group": "P-4m2", "property": "orbital make-up of the electronic states", "method": {"name": "r²SCAN, with Löwdin's projections of the states", "program": "our DFT code", "known_error": "In our tests on 61 crystals, our DFT code and VASP agreed within 0.05 eV on a centre and 1 point on a share nine times in ten, but another choice of orbitals often changes a share by 10 to 60% of itself, and typically moves a centre by 0.1 eV, or by 0.3 for an early metal's d and 0.7 for a metal's p."}, "notes": ["Our DFT code projects the states on free atoms' orbitals, made orthogonal by Löwdin's method, and our own script averages over energy, so counts and shares are approximate.", "A shell's centre is the mean energy of the middle 80% of its filled states, over all its element's atoms, and its marks are the means around their 10% and 90% points. Its count includes its share of the bonds, so a formally empty shell has one too.", "Energies are from the Fermi level, and states are counted down to −12 eV, or −17 for Sb 5s and Sb 5p. A shell may have gaps between its marks, so its centre is a mean and needn't be a level. Weight in a distant band can pull a mark far out, and the centre too.", "Densities of states are of both spins, and are converged to about 5%, except beside narrow peaks and in dips. Those at the Fermi level are averaged over about 0.1 eV, so beside a steep edge they take in its tail.", "The rest of the states lies in shells that aren't named, such as most elements' outer s, or in no orbital, as between the atoms. Most metals' empty p shells aren't projected on, so their neighbours' counts and shares take in part of that weight.", "The empty d shell of Sr is projected on for the shares, and not for the counts.", "The d shell of Sr is wide enough to take in part of the neighbours' states, so its weight at the Fermi level can be too high.", "These states are calculated without spin–orbit coupling, which would split Ir 5d, Pt 5d and Sb 5p."], "structure": {"cell": {"a": 4.693, "c": 10.515}, "sites": [["Sr", "2g", 0, 0.5, 0.2437], ["Ir", "1a", 0, 0, 0], ["Pt", "1b", 0.5, 0.5, 0], ["Pt", "2g", 0, 0.5, 0.6259], ["Sb", "1c", 0.5, 0.5, 0.5], ["Sb", "1d", 0, 0, 0.5], ["Sb", "2g", 0, 0.5, 0.8775]], "relaxed_in": "r²SCAN", "starting_structure": "a calculated one from the Alexandria database"}, "values": {"filled_shells": {"Ir 5d": {"electrons_per_atom": 8.4, "centre_eV": -2.45, "lower_mark_eV": -4.7, "upper_mark_eV": -0.6}, "Pt 5d": {"electrons_per_atom": 9.2, "centre_eV": -3.74, "lower_mark_eV": -5.5, "upper_mark_eV": -1.8}, "Sb 5s": {"electrons_per_atom": 1.7, "centre_eV": -10.12, "lower_mark_eV": -11.7, "upper_mark_eV": -3.4}, "Sb 5p": {"electrons_per_atom": 3.6, "centre_eV": -4.07, "lower_mark_eV": -6.4, "upper_mark_eV": -0.8}}, "states_at_the_fermi_level_per_eV_per_atom": 0.57, "mean_states_per_eV_per_atom_in_ranges_from_the_fermi_level": {"−1.5 to 0 eV": 0.5, "−0.3 to 0 eV": 0.55, "0 to 0.3 eV": 0.55, "0 to 1.5 eV": 0.39}, "shares_at_the_fermi_level_percent": {"Sb 5p": 31, "Ir 5d": 20, "Pt 5d": 19, "Sr 4d": 14, "Sb 5s": 6, "the rest": 10}, "states_at_the_fermi_level_per_eV_per_atom_of_its_element": {"Sr 4d": 0.41, "Ir 5d": 1.11, "Pt 5d": 0.36, "Sb 5s": 0.081, "Sb 5p": 0.44}}, "ground_state": {"method": "r²SCAN", "program": "our DFT code", "energy_above_hull_meV_per_atom": 66, "magnetic_order": "none"}, "notes_on_the_results": {"notes": ["Within 1.5 eV of the Fermi level the density of states, per eV and atom and averaged over about 0.1 eV, is highest (0.57) at −0.60 eV. Within 1.5 eV of the Fermi level it is lowest (0.29) at +0.70 eV."]}, "run_times": {"this_property": ["Our DFT code, r²SCAN single point with density of states, 2 runs (10 atoms, 256 k-points, 1,372-point k-mesh for the density of states): 50 to 58 s each on 16 vCPUs (Intel Xeon).", "Of these, the runs added for the analysis of the shells (methods run: r²SCAN) used 15 vCPU-minutes.", "Of these, the runs added for the analysis of the Fermi level (methods run: r²SCAN) used 13 vCPU-minutes.", "A calculation may also rest on runs that weren't added for it."]}}